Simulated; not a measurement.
{"formula": "Pb3FeF9·H2O", "space_group": "P-1", "property": "effective masses", "method": {"name": "r²SCAN+U without spin–orbit coupling or phonons, as the bare bands' conductivity masses, averaged over each edge's carriers at 300 K", "program": "The DFT code and BoltzTraP2 26.3.1"}, "notes": ["A carrier's mass is the harmonic mean over directions.", "The distance to the next band is the least at one k-point, among the states within 0.1 eV of the edge.", "Spin–orbit coupling on its heavy atoms can change the masses markedly.", "The moments are held in their order, which a real crystal may have lost at 300 K. Another order, even of nearly the same energy, can halve or double a heavy mass.", "Values are capped at 50 mₑ. A heavier mass is only rough, and the interpolation's noise can make it far too light.", "These masses can depend strongly on the U, and with the same U two codes differed by a quarter in one of our tests. Real carriers in such a crystal may hop as small polarons, which are left out.", "The remaining notes are on the crystal's structure and ground state.", "In our tests on five chlorides and bromides, the gap in r²SCAN with a U was up to 1.5 eV too narrow. We have tested no fluoride, whose gap may be several eV too narrow.", "r²SCAN+U can choose the wrong magnetic order, or give one to a crystal that really has none."], "caution": "Some of these results are doubtful; see the notes after them.", "structure": {"cell": {"a": 5.738, "b": 5.906, "c": 12.831, "alpha": 98.15, "beta": 95.46, "gamma": 90.72}, "sites": [["Pb", "2i", 0.1959, 0.3894, 0.1385], ["Pb", "2i", 0.2103, 0.9913, 0.3865], ["Pb", "2i", 0.2984, 0.5488, 0.6166], ["Fe", "2i", 0.2895, 0.1123, 0.8115], ["O", "2i", 0.164, 0.7267, 0.0136], ["H", "2i", 0.1226, 0.8491, 0.0678], ["H", "2i", 0.3256, 0.7588, 1.0017], ["F", "2i", -0.0126, 0.7415, 0.4928], ["F", "2i", 0.0181, 0.0199, 0.1712], ["F", "2i", 0.1046, 0.3741, 0.7746], ["F", "2i", 0.2694, 0.3616, 0.3287], ["F", "2i", 0.2312, 0.9837, 0.6604], ["F", "2i", 0.353, 0.2338, 0.9567], ["F", "2i", 0.4427, 0.7315, 0.2302], ["F", "2i", 0.4378, 0.8292, 0.828], ["F", "2i", 0.4937, 0.7466, 0.491]], "relaxed_in": "r²SCAN+U (U = 2.5 eV on Fe)", "starting_structure": "a measured one from the Crystallography Open Database"}, "values": {"electron_mass_mₑ": "over 50", "electron_masses_by_direction_mₑ": {"along a": "over 50", "at 6° from c": "over 50", "at 2° from the normal to the ac plane": "over 50"}, "electron_density_of_states_mass_mₑ": 33, "effective_density_of_conduction_states_at_300_K_per_cm3": 4.7e+21, "distance_to_the_next_conduction_band_of_its_spin_eV": 0.0, "hole_mass_mₑ": 8.2, "hole_masses_by_direction_mₑ": {"along [1−10]": 3.7, "along [110]": 13, "normal to the ab plane": "over 50"}, "hole_density_of_states_mass_mₑ": 5.8, "effective_density_of_valence_states_at_300_K_per_cm3": 3.5e+20, "distance_to_the_next_valence_band_of_its_spin_eV": 0.02}, "ground_state": {"method": "r²SCAN+U", "program": "dft", "energy_above_hull_meV_per_atom": 0, "magnetic_order": "antiferromagnetic"}, "notes_on_the_results": {"notes": ["Electrons: 120 mₑ along a, 2500 at 6° from c and 12000 at 2° from the normal to the ac plane, with a harmonic mean of 330. Their density-of-states mass, with all bands and valleys, is 32.8 mₑ. At the edge's own wavevector, the next band of its spin lies 0.01 eV higher. Among the states within 0.1 eV of the edge, that vertical distance falls to zero.", "Holes: 3.69 mₑ along [1−10], 12.7 along [110] and 59 normal to the ab plane, with a harmonic mean of 8.17. Their density-of-states mass, with all bands and valleys, is 5.76 mₑ. At the edge's own wavevector, the next band of its spin lies 0.22 eV lower. Among the states within 0.1 eV of the edge, that vertical distance falls to about 0.02 eV.", "The magnetic cell is twice as large as the crystal's primitive cell. That folds the bands, so the next band can be the same one, brought from another wavevector."], "on_the_method": {"known_error": "We have no test on magnets or on bands as narrow as its electrons' and holes', whose masses depend strongly on the functional and the U, and whose real carriers often hop as small polarons."}}, "run_times": {"this_property": ["r²SCAN+U single point with band energies, 8 runs (64 atoms, 60 k-points, spin-polarised): from 1.9 min (bands at 47 k-points) to 4.3 min (bands at 160 k-points) on 16 vCPUs (AMD EPYC), summing to 28 min.", "BoltzTraP2, band interpolation and Boltzmann transport (64 atoms, 20 bands, 237 irreducible k-points): 7 s on 4 vCPUs (AMD EPYC).", "Together these used 7.5 vCPU-hours."]}}